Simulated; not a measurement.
{"formula": "C4H8Br4Si", "space_group": "P-42_1c", "property": "relaxed structure and formation energy", "method": {"name": "r²SCAN+rVV10", "program": "dft", "known_error": "On molecular and organic crystals with hydrogen in our tests, none with a Hubbard U, it put 14 formation energies 0.1 eV per atom below their measured enthalpies, and made volumes 5% too small, on average. Its competing phases and elements may have used any of our builds. Put on one zero, their energies agreed within 0.13 meV per atom in nine of ten, but about one magnetic run in fifty ended in another state."}, "notes": ["A learned potential took the relaxation's first steps, and DFT finished it. No distortion of lower symmetry was looked for, except any that an order of spins or orbitals brings, so the crystal may be unstable against one.", "The hull is built from a list of measured and predicted phases of these elements, in the same method. Most of those were relaxed by a learned potential and then loosely by DFT, which in a few left the potential's cell as it was.", "The formation energy leaves out zero-point energy, which matters with so much hydrogen.", "The cohesive energy is relative to free atoms, and not to free molecules.", "An organic compound can lie far above the hull and still keep, since its bonds change only over high barriers.", "The groups are judged by their atoms' distances, and leave out bonds to metals.", "A label such as H1 counts that element's sites, in the structure's order.", "Our list of phases has no other structure of this formula, so none was compared.", "In a crystal of molecules, the gap in r²SCAN+rVV10 was typically 35 to 45% narrower than by G₀W₀ in our tests."], "structure": {"cell": {"a": 8.61, "c": 6.714}, "sites": [["Si", "2a", 0, 0, 0], ["C", "8e", 0.0969, 0.1501, 0.1592], ["H", "8e", 0.0194, 0.2015, 0.2692], ["H", "8e", 0.1518, 0.2415, 0.0721], ["Br", "8e", 0.055, 0.733, 0.6876]], "relaxed_in": "r²SCAN+rVV10", "before_relaxation": {"source": "a measured one from the Crystallography Open Database", "space_group": "P-42_1c", "cell": {"a": 8.729, "c": 6.862}, "sites": [["Si", "2a", 0, 0, 0], ["C", "8e", 0.0962, 0.1477, 0.1561], ["H", "8e", 0.0204, 0.1937, 0.2461], ["H", "8e", 0.1379, 0.2304, 0.0727], ["Br", "8e", 0.0542, 0.7365, 0.6926]]}}, "values": {"formation_energy_eV_per_atom": -0.142, "energy_above_hull_meV_per_atom": 270, "cohesive_energy_eV_per_atom": 3.69, "band_gap_eV": 4.52, "gap_is_direct": false, "least_direct_gap_eV": 4.55, "density_g_per_cm3": 2.69, "volume_Å3_per_atom": 14.64, "magnetic_order": "none", "covalent_groups_of_non_metals_per_formula_unit": {"C4H8Br4Si": 1}, "dimensions_of_bonding": 0, "is_polar": false, "nearest_neighbours_Å": {"C–H": 1.09, "Si–C": 1.87, "C–Br": 1.97}, "neighbours": {"Si": "4 C at 1.87 Å [SiC₄ tetrahedron]", "C": "2 H at 1.09 Å (110° apart), 1 Si at 1.87 Å and 1 Br at 1.97 Å (Si–C–Br 110°)", "H1": "1 C at 1.09 Å", "H2": "1 C at 1.09 Å", "Br": "1 C at 1.97 Å"}, "lowest_mixture_of_other_formulas": [{"formula": "CH4", "space_group": "I-43m", "share_of_atoms": 0.588, "formation_energy_eV_per_atom": -0.258, "structure_is_from": "the Materials Project"}, {"formula": "SiBr4", "space_group": "Pa-3", "share_of_atoms": 0.294, "formation_energy_eV_per_atom": -0.888, "structure_is_from": "the Materials Project"}, {"formula": "C", "share_of_atoms": 0.118}], "energy_above_that_mixture_meV_per_atom": 270}, "measured": ["Measured at an unlisted temperature: a = 8.729 Å and c = 6.862 Å (Ilg et al., Organometallics 25, 548, 2006; COD 4086070). The relaxed volume is 4.8% smaller. In the measured cell, the relaxed fractional coordinates put every atom but H within 0.05 Å of its measured place, and every H within 0.18 Å. A measured place of H is often rough, above all where it was found with X-rays, which hardly see H and put it too near the atom that it is bonded to.", "Measured: volume 15.38 Å³/atom (diffraction)."], "notes_on_the_results": {"notes": ["The strongest bonds, judged by their lengths, form separate SiC₄H₈Br₄ groups, and the shortest contact between those is H–Br at 2.89 Å. Between atoms other than H it is C–Br at 3.68 Å.", "The formation energy is relative to diamond Si, graphite, H₂ molecules and solid Br₂.", "The relaxed crystal is itself among the listed phases, one from the Materials Project, and the Materials Project or the COD lists a sample in its space group.", "No moments survive from a start with parallel spins.", "The band gap is indirect, from Γ to a point near k = (0, 0, 0.36). The least direct gap lies at a point near k = (0, 0, 0.36). Here k is in the reciprocal axes of the conventional cell."]}, "run_times": {"relaxation_and_ground_state": ["The learned potential PET-MAD, first guess at the structure, which DFT may not use (34 atoms): 19 s on 4 vCPUs (AMD EPYC).", "r²SCAN+rVV10 single point (34 atoms, 16 k-points, spin-polarised): 30 s on 4 vCPUs (Intel Xeon).", "r²SCAN+rVV10 relaxation, 2 runs (34 atoms): 11 s (72 k-points, 2 steps) and 19 s (16 k-points, 8 steps) on 16 vCPUs (AMD EPYC).", "r²SCAN+rVV10 single point with band energies, 2 runs (34 atoms, 24 k-points): 11 s (bands at 24 k-points) and 17 s (bands at 35 k-points) on 16 vCPUs (Intel Xeon).", "Together these used 19 vCPU-minutes."]}}